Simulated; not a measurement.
{"formula": "TiPdAu2", "space_group": "Pmmn", "property": "magnetic moments under pressure", "method": {"name": "r²SCAN, from cells of slightly less and more volume with the shape and atoms relaxed, at 0 K", "program": "dft", "known_error": "In our tests of r²SCAN on three strongly magnetic metals, the net moment's fall with pressure was within 12% of the measured one in two of them, but three times too small in YFe₂, and in 29 crystals whose d ln m/d ln V was 1 or more, another meta-GGA found no magnetic order in half, and typically differed by a factor of two in the rest."}, "notes": ["The values leave out spin–orbit coupling."], "caution": "The crystal's structure or ground state is in some doubt; see the notes after the results.", "structure": {"origin_choice": 2, "cell": {"a": 4.73, "b": 5.477, "c": 4.983}, "sites": [["Ti", "2a", 0.25, 0.25, 0.1469], ["Pd", "2b", 0.25, 0.75, 0.1461], ["Au", "4e", 0.25, 0.5008, 0.66]], "relaxed_in": "r²SCAN", "starting_structure": "a calculated one from the Alexandria database"}, "values": {"log_moment_slope_with_log_volume": 3.75, "hydrostatic_bulk_modulus_GPa": 173}, "ground_state": {"method": "r²SCAN", "program": "dft", "energy_above_hull_meV_per_atom": 0, "magnetic_order": "antiferromagnetic"}, "notes_on_the_results": {"notes": ["With 2% less and more volume (steps of 0.02 in ln V), and the shape and atoms relaxed, in the same magnetic order, the pressure changes by +3.65 and −3.27 GPa, which is a bulk modulus of 173 GPa. Each 1% of volume changes a by 0.36%, b by 0.28% and c by 0.36%.", "The integral of the spin density's size, which is 0.14 μB per atom, changes by −7.21% when squeezed and by +7.78% when stretched, so d ln m/d ln V is 3.75.", "The remaining notes are on the crystal's structure and ground state.", "DFT often gives a metal weak moments that the real one lacks, so this one's may not be real."]}, "run_times": {"this_property": ["r²SCAN relaxation in a fixed cell, 8 runs (16 atoms, 336 k-points, spin-polarised): from 24 s (1 step) to 43 s (3 steps) on 16 vCPUs (AMD EPYC), summing to 4.2 min."]}}